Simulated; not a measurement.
{"formula": "K4Pb9", "space_group": "P2_1/m", "property": "band gap", "method": {"name": "HSE06, without phonons or spin–orbit coupling, but for the values that name the coupling", "program": "dft", "known_error": "In our tests on 27 semiconductors to which it gave under 1 eV, HSE06 missed the measured gap by 0.2 eV on average."}, "notes": ["The change that spin–orbit coupling makes to the gap is from HSE06 made self-consistent with it.", "In our tests on 16 gaps under 4 eV, HSE06 with the coupling was 0.2 eV narrower than measured on average, and it can be 1 eV narrower in an ionic crystal.", "Coordinates of k are in the reciprocal axes of the conventional cell."], "caution": "The crystal's structure or ground state is in some doubt; see the notes after the results.", "structure": {"cell": {"a": 9.656, "b": 13.516, "c": 16.13, "beta": 102.88}, "sites": [["K", "2e", 0.1299, 0.25, 0.205], ["K", "2e", 0.2651, 0.25, 0.5672], ["K", "4f", 0.0516, -0.0023, 0.365], ["K", "4f", 0.3197, 0.5986, 0.9058], ["K", "4f", 0.3763, 0.5705, 0.2144], ["Pb", "2e", 0.4531, 0.25, 0.9262], ["Pb", "2e", 0.5169, 0.25, 0.2459], ["Pb", "2e", 0.8429, 0.25, 0.3136], ["Pb", "2e", 0.8704, 0.25, 0.5093], ["Pb", "2e", 0.944, 0.25, 0.7569], ["Pb", "2e", 0.9502, 0.25, 0.975], ["Pb", "4f", 0.0082, 0.0615, 0.8785], ["Pb", "4f", 0.2426, 0.1349, 0.7833], ["Pb", "4f", 0.258, 0.1338, 0.0259], ["Pb", "4f", 0.3034, 0.5668, 0.6212], ["Pb", "4f", 0.3873, 0.1312, 0.3788], ["Pb", "4f", 0.3878, 0.633, 0.4498]], "relaxed_in": "r²SCAN", "starting_structure": "a measured one from the Crystallography Open Database"}, "values": {"band_gap_eV": 0.49, "gap_type": "direct", "valence_top_at": "zone-boundary point k = (0.5, 0, −0.5)", "conduction_bottom_at": "zone-boundary point k = (0.5, 0, −0.5)", "least_direct_gap_eV": 0.49, "band_gap_with_spin_orbit_eV": 0.6, "least_direct_gap_with_spin_orbit_eV": 0.6}, "ground_state": {"method": "r²SCAN", "program": "dft", "energy_above_hull_meV_per_atom": 0, "band_gap_eV": 0.47, "band_gap_with_spin_orbit_eV": 0.53, "magnetic_order": "none"}, "notes_on_the_results": {"notes": ["The coupling changes the ground state's gap by at most a third, and on average narrows its direct gaps by under a third of the least one, so the bands are taken not to be inverted by it.", "The remaining notes are on the crystal's structure and ground state.", "The ground state's band edges weren't searched for again with spin–orbit coupling, so its gap with that may be too wide."]}, "run_times": {"this_property": ["HSE06 single point with band energies, 2 runs (52 atoms, bands at 3 k-points): 91 s (2 k-points) and 2.0 min (6 k-points) on 32 vCPUs (Intel Xeon).", "HSE06+SOC single point with band energies (52 atoms, 6 k-points, bands at 2 k-points): 27 min on 32 vCPUs (Intel Xeon).", "Together these used 16 vCPU-hours."]}}